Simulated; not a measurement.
{"formula": "CoMnCr4S8", "space_group": "F-43m", "property": "phonon spectrum", "method": {"name": "harmonic phonons by finite displacements in r²SCAN", "program": "The DFT code for the forces and phonopy 4.13 for the interpolation, with our own scripts for the force constants and sums", "known_error": "In our tests of r²SCAN on magnetic insulators, mostly with a U, the highest optical frequency at Γ, without any longitudinal shift, was typically 1% from the measured one and at worst 35% (17 crystals), and the entropy, which lacks the spins' part, up to 22% too low (4)."}, "notes": ["The force constants are from frozen waves at 3 distinct wavevectors, on a superlattice that is at least 14 Å across.", "The LO–TO splitting is from Born charges and ε∞ found by perturbation theory with PBEsol+U, on the crystal as relaxed in PBEsol+U, with a U of 3.32 eV on Co, 2.8 eV on Cr and 3.9 eV on Mn, so the longitudinal modes and the highest frequency are less sure than the rest.", "The optical frequencies at Γ are without the shift of the longitudinal modes.", "The sums over the modes are given whether or not the crystal survives to each temperature, and leave out anharmonicity, thermal expansion and the spins' part.", "The forces are those of its calculated ferrimagnetic order at 0 K.", "An instability between the calculated wavevectors could be missed, as could a weak one to a uniform strain.", "The Debye temperature is that of a Debye spectrum with the same mean frequency, and can lie far from the usual one, which rests on the sound waves.", "The dispersion's lines are in the reciprocal axes of the conventional cell, and run from Γ up to the wave that doubles the primitive cell. A point with * is interpolated, which is least sure for the lowest branches, and can make a real mode imaginary. At ζ = 0 the longitudinal modes have their shift for that direction.", "The remaining notes are on the crystal's structure and ground state.", "r²SCAN's large moments can open a gap in a chalcogenide or pnictide of Fe, Co or Ni that is really a metal, as FeSe is, though a real gap may also be over twice as wide.", "r²SCAN can choose the wrong magnetic order, or give one to a crystal that really has none."], "values": {"has_imaginary_modes": false, "highest_frequency_cm-1": 383, "optical_frequencies_at_gamma_cm-1": [137, 137, 137, 139, 139, 139, 148, 148, 148, 207, 207, 239, 239, 239, 251, 251, 265, 265, 265, 290, 290, 290, 300, 300, 300, 300, 305, 305, 318, 318, 318, 345, 345, 345, 363, 367, 367, 367, 372], "highest_longitudinal_frequency_at_gamma_cm-1": 378, "frequencies_at_zone_boundary_cm-1": {"L": [75, 75, 104, 104, 128, 140, 140, 143, 158, 174, 177, 177, 186, 200, 200, 234, 234, 251, 251, 254, 270, 276, 276, 287, 287, 287, 296, 296, 304, 304, 316, 320, 320, 324, 342, 342, 356, 358, 358, 359, 381, 382], "X": [94, 94, 111, 111, 144, 144, 147, 148, 169, 176, 176, 177, 178, 178, 210, 210, 232, 234, 252, 253, 276, 276, 278, 287, 287, 289, 298, 299, 304, 304, 319, 319, 333, 336, 342, 342, 350, 351, 359, 359, 360, 383]}, "dispersion_cm-1": {"(ζ, 0, 0)": {"ζ = 0": [0, 0, 0, 137, 137, 137, 139, 139, 140, 148, 148, 148, 207, 207, 239, 239, 239, 251, 251, 265, 265, 266, 290, 290, 292, 300, 300, 300, 300, 305, 305, 318, 318, 330, 345, 345, 348, 363, 367, 367, 372, 378], "ζ = 1/2*": [58, 58, 96, 125, 125, 139, 144, 144, 149, 149, 159, 159, 195, 211, 233, 233, 240, 246, 252, 262, 262, 262, 269, 295, 295, 298, 298, 298, 299, 302, 312, 320, 320, 334, 344, 344, 350, 359, 364, 364, 370, 380], "ζ = 1": [94, 94, 111, 111, 144, 144, 147, 148, 169, 176, 176, 177, 178, 178, 210, 210, 232, 234, 252, 253, 276, 276, 278, 287, 287, 289, 298, 299, 304, 304, 319, 319, 333, 336, 342, 342, 350, 351, 359, 359, 360, 383]}, "(ζ, ζ, 0)": {"ζ = 0": [0, 0, 0, 137, 137, 137, 139, 139, 140, 148, 148, 148, 207, 207, 239, 239, 239, 251, 251, 265, 265, 266, 290, 290, 292, 300, 300, 300, 300, 305, 305, 318, 318, 330, 345, 345, 348, 363, 367, 367, 372, 378], "ζ = 1/2*": [70, 83, 109, 118, 132, 136, 141, 146, 147, 153, 159, 182, 193, 211, 221, 223, 228, 249, 251, 254, 259, 277, 277, 286, 291, 296, 296, 298, 302, 303, 314, 318, 321, 332, 342, 345, 352, 357, 357, 362, 374, 382], "ζ = 1": [94, 94, 111, 111, 144, 144, 147, 148, 169, 176, 176, 177, 178, 178, 210, 210, 232, 234, 252, 253, 276, 276, 278, 287, 287, 289, 298, 299, 304, 304, 319, 319, 333, 336, 342, 342, 350, 351, 359, 359, 360, 383]}, "(ζ, ζ, ζ)": {"ζ = 0": [0, 0, 0, 137, 137, 137, 139, 139, 140, 148, 148, 148, 207, 207, 239, 239, 239, 251, 251, 265, 265, 266, 290, 290, 292, 300, 300, 300, 300, 305, 305, 318, 318, 330, 345, 345, 348, 363, 367, 367, 372, 378], "ζ = 1/4*": [44, 44, 91, 124, 124, 133, 141, 141, 146, 154, 159, 159, 206, 206, 238, 239, 239, 246, 250, 250, 268, 268, 278, 292, 292, 294, 298, 298, 303, 303, 309, 319, 319, 331, 344, 344, 352, 360, 363, 363, 376, 381], "ζ = 1/2": [75, 75, 104, 104, 128, 140, 140, 143, 158, 174, 177, 177, 186, 200, 200, 234, 234, 251, 251, 254, 270, 276, 276, 287, 287, 287, 296, 296, 304, 304, 316, 320, 320, 324, 342, 342, 356, 358, 358, 359, 381, 382]}}, "density_of_states": {"bin_width_cm-1": 20, "percent_of_modes": [0, 0, 1, 2, 2, 4, 5, 9, 4, 4, 4, 5, 7, 7, 12, 10, 4, 12, 5, 2]}, "mean_frequency_cm-1": 249, "mean_frequency_by_element_cm-1": {"Co": 179, "Mn": 181, "Cr": 236, "S": 272}, "debye_temperature_of_the_mean_frequency_K": 477, "widest_gap_cm-1": 0, "zero_point_energy_meV_per_atom": 46.3, "vibrational_free_energy_meV_per_atom": {"50 K": 46, "100 K": 44, "200 K": 33, "298 K": 13, "600 K": -90, "1000 K": -285}, "vibrational_entropy_J_per_K_mol_atoms": {"50 K": 1.2, "100 K": 5.5, "200 K": 15.8, "298 K": 24.0, "600 K": 40.3, "1000 K": 52.8}, "isochoric_heat_capacity_J_per_K_mol_atoms": {"50 K": 3.0, "100 K": 10.3, "200 K": 19.0, "298 K": 21.9, "600 K": 24.1, "1000 K": 24.6}, "isochoric_specific_heat_at_298_K_J_per_g_K": 0.53, "mean_on_site_force_constant_N_per_m": {"Co": 129, "Mn": 129, "Cr": 193, "S": 152}, "rms_displacement_along_one_axis_at_298_K_Å": {"Co": 0.081, "Mn": 0.087, "Cr": 0.074, "S": 0.079}, "rms_displacement_along_one_axis_at_0_K_Å": {"Co": 0.043, "Mn": 0.045, "Cr": 0.041, "S": 0.048}}, "structure": {"cell": {"a": 10.012}, "sites": [["Co", "4a", 0, 0, 0], ["Mn", "4c", 0.25, 0.25, 0.25], ["Cr", "16e", 0.6258, 0.6258, 0.6258], ["S", "16e", 0.3859, 0.3859, 0.3859], ["S", "16e", 0.8671, 0.8671, 0.8671]], "relaxed_in": "r²SCAN", "starting_structure": "a calculated one from the Materials Project"}, "ground_state": {"method": "r²SCAN", "program": "dft", "energy_above_hull_meV_per_atom": 1, "magnetic_order": "ferrimagnetic"}, "notes_on_the_results": {"notes": ["The zone's boundary is listed only where a wave doubles the cell. The softest mode there has 45% of its kinetic energy on S, 40% on Cr and 11% on Mn, and moves the atoms mostly across the wavevector.", "The spectrum has no gap wider than 6 cm⁻¹."]}, "run_times": {"this_property": ["r²SCAN single point (14 atoms, 6×6×6 k-mesh, spin-polarised): 36 s on 4 vCPUs (AMD EPYC).", "r²SCAN single point, 24 runs (spin-polarised): from 34 s (14 atoms, 6×6×6 k-mesh) to 2.2 min (28 atoms, 108 k-points) on 16 vCPUs (AMD EPYC), summing to 35 min.", "PBEsol+U single point, 5 runs (14 atoms, spin-polarised): from 8 s (3×3×3 k-mesh, light settings) to 21 s (6×6×6 k-mesh) on 4 vCPUs (AMD EPYC), summing to 62 s.", "PBEsol+U search for the lowest filling of the orbitals, 2 runs (14 atoms, 2×2×2 k-mesh, spin-polarised, light settings): 5 to 14 s each on 4 vCPUs (AMD EPYC).", "PBEsol+U relaxation (14 atoms, 4×4×4 k-mesh, spin-polarised, 4 steps): 20 s on 4 vCPUs (AMD EPYC).", "PBEsol+U single point with band energies, 3 runs (14 atoms, 6×6×6 k-mesh, spin-polarised): from 24 s (bands at 11 k-points) to 32 s (bands at 30 k-points) on 4 vCPUs (AMD EPYC), summing to 83 s.", "PBEsol+U DFPT permittivity and Born charges with their ground state (14 atoms, 5×5×5 k-mesh, further k-points of its own for the field's response, spin-polarised): 46 s on 16 vCPUs (AMD EPYC).", "phonopy, phonon spectrum and thermal properties from given force constants (14 atoms): 3 s on 4 vCPUs (Intel Xeon).", "phonopy, phonon density of states from given force constants (14 atoms): 2 s on 4 vCPUs (Intel Xeon).", "phonopy, phonon dispersion from given force constants (14 atoms): 2 s on 4 vCPUs (Intel Xeon).", "Together these used 9.7 vCPU-hours."]}}